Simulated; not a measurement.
{"formula": "FeNi8", "space_group": "I4/mmm", "property": "Raman spectrum", "method": {"name": "harmonic modes at Γ, from force constants by displacements in r²SCAN", "program": "The DFT code, with our own scripts for the modes and their symmetries", "known_error": "In our tests on 8 metals, half of 23 measured Raman lines were met within 2.1%, but three were 13 to 15% off."}, "notes": ["The lines' areas aren't calculated.", "Scattering by magnons is left out.", "The k-points can move a metal's low modes far: in our tests a denser mesh raised one by half in one metal, and made a large imaginary one real in another.", "The remaining notes are on the crystal's structure and ground state.", "r²SCAN can give a metal moments that are too large, or that the real one lacks, and can choose the wrong order."], "caution": "Some of these results are doubtful; see the notes after them.", "values": {"lines_allowed_by_symmetry": 8, "strongest_line_cm-1": null, "strongest_line_percent_of_area": null, "strongest_line_efficiency_1e-9_per_cm_per_sr": null, "total_efficiency_1e-9_per_cm_per_sr": null, "lines": [{"frequency_cm-1": 191, "symmetry": "B2g", "kinetic_energy_and_motion": "Ni 100%"}, {"frequency_cm-1": 194, "symmetry": "Eg", "kinetic_energy_and_motion": "Ni 100%"}, {"frequency_cm-1": 201, "symmetry": "B1g", "kinetic_energy_and_motion": "Ni 100%"}, {"frequency_cm-1": 260, "symmetry": "Eg", "kinetic_energy_and_motion": "Ni 100%"}, {"frequency_cm-1": 266, "symmetry": "A1g", "kinetic_energy_and_motion": "Ni 100%"}, {"frequency_cm-1": 268, "symmetry": "B2g", "kinetic_energy_and_motion": "Ni 100%"}, {"frequency_cm-1": 272, "symmetry": "B1g", "kinetic_energy_and_motion": "Ni 100%"}, {"frequency_cm-1": 277, "symmetry": "A1g", "kinetic_energy_and_motion": "Ni 100%"}], "optical_modes_by_where_symmetry_allows_them": {"Raman": "2A1g + 2B1g + 2B2g + 2Eg", "infrared": "2A2u + 4Eu", "neither Raman nor infrared": "2A2g + B1u + B2u"}}, "structure": {"cell": {"a": 7.401, "c": 3.489}, "sites": [["Fe", "2a", 0, 0, 0], ["Ni", "8h", 0.3339, 0.3339, 0], ["Ni", "8i", 0.3333, 0, 0]], "relaxed_in": "r²SCAN", "starting_structure": "a calculated one from the Alexandria database"}, "ground_state": {"method": "r²SCAN", "program": "dft", "energy_above_hull_meV_per_atom": 0, "magnetic_order": "ferromagnetic"}, "notes_on_the_results": {"notes": ["In r²SCAN the crystal has no gap, so any laser would be in resonance.", "A separate calculation of its harmonic spectrum, by frozen waves, found no imaginary mode at its own wavevectors."]}, "run_times": {"this_property": ["r²SCAN finite-difference Γ-point phonons with their ground state (9 atoms, 1,029 k-points, spin-polarised): 9.2 min on 16 vCPUs (AMD EPYC)."]}}